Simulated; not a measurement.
{"formula": "K3Sc2PuS6", "space_group": "C2/m", "property": "orbital make-up of the electronic states", "method": {"name": "r²SCAN, with Löwdin's projections of the states", "program": "our DFT code", "known_error": "In our tests on 61 crystals, our DFT code and VASP agreed within 0.05 eV on a centre and 1 point on a share nine times in ten, but another choice of orbitals often changes a share by 10 to 60% of itself, and typically moves a centre by 0.1 eV, or by 0.3 for an early metal's d and 0.7 for a metal's p."}, "notes": ["Our DFT code projects the states on free atoms' orbitals, made orthogonal by Löwdin's method, and our own script averages over energy, so counts and shares are approximate.", "A shell's centre is the mean energy of the middle 80% of its filled states, over all its element's atoms, and its marks are the means around their 10% and 90% points. Its count includes its share of the bonds, so a formally empty shell has one too.", "Energies are from the valence-band top, and states are counted down to −12 eV, or −17 for K 3p, Sc 3d, Pu 6d and S 3p. A shell may have gaps between its marks, so its centre is a mean and needn't be a level. Weight in a distant band can pull a mark far out, and the centre too.", "In reality the 5f states of Pu are much changed by spin–orbit coupling and by correlation, which are left out, so their figures are only a rough guide.", "The shares of the highest filled and the lowest empty state are means over any states that are degenerate with them. Those within 0.3 eV can differ, since a flatter band nearby can outweigh that state.", "The rest of the states lies in shells that aren't named, such as most elements' outer s, or in no orbital, as between the atoms. Most metals' empty p shells aren't projected on, so their neighbours' counts and shares take in part of that weight.", "The d shells of Sc and Pu are wide enough to take in part of the neighbours' states, so their weight in the filled states can be too high.", "The remaining notes are on the crystal's structure and ground state.", "A partly filled 5f shell has several states in r²SCAN, and a calculation can end in one that is up to 0.1 eV per atom above the lowest, with another gap and another ranking of the magnetic orders.", "r²SCAN puts the filled 5f levels of plutonium too high and the empty ones too low, so the real gap may be much wider than r²SCAN's.", "r²SCAN can choose the wrong magnetic order, or give one to a crystal that really has none."], "caution": "The crystal's structure or ground state is in some doubt; see the notes after the results.", "values": {"filled_shells": {"K 3p": {"electrons_per_atom": 6.0, "centre_eV": -14.28, "lower_mark_eV": -14.5, "upper_mark_eV": -14.0}, "Sc 3d": {"electrons_per_atom": 1.5, "centre_eV": null, "lower_mark_eV": null, "upper_mark_eV": -2.1}, "Pu 6d": {"electrons_per_atom": 2.1, "centre_eV": null, "lower_mark_eV": null, "upper_mark_eV": -2.5}, "Pu 5f": {"electrons_per_atom": 5.3, "centre_eV": -0.54, "lower_mark_eV": -2.2, "upper_mark_eV": 0.0}, "S 3p": {"electrons_per_atom": 4.9, "centre_eV": -2.85, "lower_mark_eV": -4.0, "upper_mark_eV": -1.8}}, "shares_within_0.3_eV_of_the_valence_band_top_percent": {"Pu 5f": 91, "S 3p": 6, "Sc 3d": 2, "the rest": 1}, "shares_within_0.3_eV_of_the_conduction_band_bottom_percent": {"Pu 5f": 77, "Sc 3d": 11, "S 3p": 7, "Pu 6d": 2, "the rest": 4}, "shares_of_the_highest_filled_state_percent": {"Pu 5f": 98, "S 3p": 2}, "shares_of_the_lowest_empty_state_percent": {"Pu 5f": 82, "Sc 3d": 12, "S 3p": 3, "Pu 6d": 1, "the rest": 3}}, "structure": {"cell": {"a": 6.81, "b": 11.857, "c": 7.62, "beta": 107.47}, "sites": [["K", "2a", 0, 0, 0], ["K", "4g", 0, 0.3361, 0], ["Sc", "4h", 0, 0.1671, 0.5], ["Pu", "2d", 0, 0.5, 0.5], ["S", "4i", 0.2149, 0, 0.6958], ["S", "8j", 0.2405, 0.3243, 0.6964]], "relaxed_in": "r²SCAN", "starting_structure": "a calculated one from the Alexandria database"}, "ground_state": {"method": "r²SCAN", "program": "our DFT code", "energy_above_hull_meV_per_atom": 12, "magnetic_order": "antiferromagnetic", "kind_of_order_is_decided_in_this_method": false}, "notes_on_the_results": {"notes": ["Part of Sc 3d lies far down, among the s bands, which pull its lower mark down to −9.1 eV, and can pull its centre too, which comes out at −3.29 eV, so neither is given as a value.", "Part of Pu 6d lies far down, among the s bands, which pull its lower mark down to −12.7 eV, and can pull its centre too, which comes out at −5.40 eV, so neither is given as a value.", "The highest energy at which K 3p holds most of the states is −14.12 eV, and the next band begins 0.75 eV above that.", "The remaining notes are on the crystal's structure and ground state.", "The ground state's moments on plutonium are the spins alone, without the orbital moments that spin–orbit coupling brings. The real moments on plutonium, and their order, may be quite different, or they may vanish.", "The magnetic order is undecided, since the lowest states are too close to rank with confidence.", "The gap depends on the order: in r²SCAN and on the same k-points, another state, with a net moment of 5.0 μB per formula unit, has a gap that is 0.06 eV narrower."]}, "run_times": {"this_property": ["Our DFT code, r²SCAN single point with density of states (24 atoms, 36 k-points, 324-point k-mesh for the density of states, spin-polarised): 1.7 min on 16 vCPUs (Intel Xeon)."]}}